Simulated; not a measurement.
{"fragment": "NiCp", "formula": "NiC5H5", "covered_by": "Ni(Cp)*, 1 in the cell, or 0.6 a nm²", "abbreviations": {"Cp": "cyclopentadienyl, C5H5"}, "face": "NiAl(110)", "about": "Part of a network of reactions for the thermal atomic layer deposition of NiAl on itself. The slab was cut from the crystal at rev-vdW-DF2's lattice (a = 2.881 Å), and is 6.2 Å thick, with its lowest 50% of atoms held and Al and Ni outermost. In rev-vdW-DF2 it had the lowest surface energy of 8 endings of 5 low-index faces that aren't polar, each in its smallest cell, at chemical potentials midway between those of the film's equilibria with its two neighbouring solids. In rev-vdW-DF2's tests of this slab with Cl, CO and an adatom, a finer k-mesh than the energies' moved an energy of adsorption by up to 0.02 eV (1.2%), a wider cell (where the site was the same) by 0.01 eV (1.1%), and more held layers by 0.04 eV (2.9%), where the percentages are of those energies' mean size.", "method": "Plane-wave PAW DFT in our DFT code. rev-vdW-DF2 made the structures and vibrations, from starts that learned potentials proposed, and r²SCAN+rVV10, optB88-vdW and RPBE are single points on those structures. optB88-vdW is close kin to rev-vdW-DF2, so their agreement shows little. RPBE has no dispersion, so it binds large fragments too weakly, to the slab and to each other. A star marks what is adsorbed. Energies are electronic, with no zero-point energy unless they say so. PET-MAD ran with D3 dispersion. The slab is Al56Ni56, with its lowest 56 atoms held, in a cell of 1.64 nm² by 22.5 Å, with a dipole correction. Its k-mesh is 2×2 shifted for structures and 3×3 for energies, which are extrapolated from a Gaussian smearing of 0.2 eV. Each energy had a search for lower electronic states. rev-vdW-DF2's also tested for a magnet, and the other methods have spin only where it found one. In a bond or a structure the slab's atoms are marked (s) and the layer's (l), and z is from the slab's highest atom under the layer alone. Atoms count as bonded within 1.22 times the sum of their covalent radii plus 0.1 Å, and hollows of different stacking aren't told apart. Wavenumbers are with the slab held still, so by the reduced mass the stretch of a bond to one of its atoms is too low, by up to about half where that atom is much the lighter. The layer is held still too, so the stretch of a heavy atom's bond to one of its light atoms can be several times too low. The layer's copies are spectators, and whatever the equation names is added to them. Every structure has that same count, which stay whole on the slab but are arranged anew, and its energy is taken against the layer alone, as its own search arranged it, which needn't be the lowest way. What is added can squeeze the spectators into the rest of a small cell, which can cost more than on a wide face at this coverage. Only a metal atom that is added, bare or in a complex, may bond to spectators, and not if one of its ligands is their like. Any other bond to one counts as another species, and so as another step. Whether such a layer would form, or last at a process's temperature, isn't tested here.", "the_layer_alone_in_rev-vdW-DF2": {"copies_by_their_bonds": {"Ni to 2 Al and 2 Ni": 1}}, "known_errors": ["Against 9 binding energies of H, O and small molecules on Ru, Rh and Ir, derived from measurements, the mean absolute error was 0.33 eV (29% of the mean size) in rev-vdW-DF2, 0.49 (43%) in r²SCAN+rVV10, 0.33 (29%) in optB88-vdW and 0.29 (25%) in RPBE. In rev-vdW-DF2, all of them were too strong. RPBE's error is mostly that of NH₃ and two alkanes, which it binds too weakly or not at all. In rev-vdW-DF2, 7 differences between them of over 0.2 eV (0.61 on average) were 25% off, and 100% had the right sign. So rev-vdW-DF2 missed our pass mark (0.2 eV and 25%, with differences under 50% off and 85% right in sign). Trends between faces are barely tested. No measured case had a halogen, a precursor or a large ligand, or was on Mo or a compound.", "In all 26 whole reactions that were checked against tabulated enthalpies (of metal halides, carbonyls and RuO₄), all four methods put the way from the gaseous precursor to the film too far uphill, by a mean 1.6 to 1.9 eV a molecule (47% to 57% of the mean size). Their spread doesn't show this error, and how it's shared among the steps is unknown.", "That check is of clean faces. Among spectators only two values were checked, water's binding among O on Ru and CO's barrier to burning among O on Rh (with 0.44 of a layer, against the measured 0.5), and the mean absolute error was 0.18 eV (20% of the mean size) in rev-vdW-DF2, 0.33 (37%) in r²SCAN+rVV10, 0.18 (21%) in optB88-vdW and 0.27 (30%) in RPBE. These are too few for a pass.", "A lower arrangement may exist. A fragment that is no step's reactant has seldom had such a start.", "Of 161 random states and tops on covered faces, a search twice as long from another seed found one lower by over 0.1 eV for 29 (18%), by 1.12 eV at most, and only a higher one for 25. It found one for 1 of the 2 that had none.", "In 14 random cases with no spin in the narrower cells, VASP's r²SCAN+rVV10 gave the saddles' heights over their two ends within 0.008 eV of this program's on average (1.0% of their mean size), and 0.04 eV at worst."], "search": "The learned potential PET-MAD relaxed 56 starts, and then 32 changes to the lowest. Another learned potential relaxed the lowest again. DFT relaxed 4 of the proposed structures.", "reaction": "Ni(solid) + 5 CH4(g) → Ni(Cp)* + 7.5 H2(g)", "its_energy_eV": {"covered": {"rev-vdW-DF2": 5.01, "r²SCAN+rVV10": 5.68, "optB88-vdW": 4.98, "RPBE": 6.23, "range": "1.25 eV, 23% of their mean size (0.70 eV without RPBE)", "signs": "agree"}, "clean": {"rev-vdW-DF2": 4.96, "r²SCAN+rVV10": 5.62, "optB88-vdW": 4.93, "RPBE": 6.16}}, "rise_from_the_clean_face_eV": {"rev-vdW-DF2": 0.06, "r²SCAN+rVV10": 0.06, "optB88-vdW": 0.05, "RPBE": 0.07, "range": "0.02 eV, of values near zero (0.01 eV without RPBE)", "signs": "agree"}, "in_rev-vdW-DF2": {"bonded": "Ni to 2 Al and 2 Ni", "bonded_on_the_clean_face": "Ni to 2 Al and 2 Ni", "bonds_to_the_slab_Å": {"Ni1–Ni(s)": [2.4, 2.4], "Ni1–Al(s)": [2.48, 2.48]}, "own_bonds_Å": {"Ni1–C2": 2.11, "Ni1–C4": 2.12, "C2–C4": 1.43, "Ni1–C6": 2.11, "C4–C6": 1.43, "Ni1–C8": 2.11, "C6–C8": 1.43, "Ni1–C10": 2.11, "C2–C10": 1.43, "C8–C10": 1.43}, "bader_charge_e": -0.59, "bader_charges_e": {"Ni1": -0.34, "C2": -0.1, "C4": -0.11, "C6": -0.1, "C8": -0.1, "C10": -0.11}, "work_function_eV": {"the_layer_alone": 4.55, "with_it": 4.37}, "wavenumbers_cm-1": "42 53 57 126 134 138 289 299 357 565 566 781 791 796 809 810 869 873 989 991 1035 1038 1103 1243 1321 1322 1401 1403 3124 3127 3138 3141 3150", "to_the_nearest_spectators_Å": ["H3–H(l) 3.24"], "structure_Å": "Ni1 0.00 0.00 1.50; C2 0.91 0.87 3.19; H3 1.70 1.62 3.16; C4 -0.50 1.14 3.21; H5 -0.97 2.12 3.22; C6 -1.18 -0.12 3.24; H7 -2.26 -0.26 3.26; C8 -0.20 -1.16 3.25; H9 -0.40 -2.23 3.27; C10 1.09 -0.55 3.22; H11 2.05 -1.07 3.23; Al(s) -1.16 1.61 0.01; Al(s) 1.14 -1.61 0.00; Ni(s) 1.31 0.92 -0.28; Ni(s) -1.33 -0.92 -0.27; H(l) 0.99 4.78 3.21"}, "notes": ["Some of the clean face's values are from a cell of another width."], "run_times": ["a search for a fragment's layers with the learned potential PET-MAD (200 atoms): 2,827 s on 16 vCPUs (AMD EPYC).", "anneals by molecular dynamics, and relaxations with a learned potential, and not DFT (123 atoms): 146 s on one shared H100.", "relaxations with a learned potential, and not DFT, 2 runs (123 to 134 atoms): 1 s each on one shared H100.", "rev-vdW-DF2 relaxation of a slab in our DFT code, 8 runs (123 to 134 atoms): 283 to 793 s each on 16 vCPUs (AMD EPYC, Intel Xeon).", "rev-vdW-DF2 single point on a slab in our DFT code, with a search for lower electronic states, 4 runs (123 to 134 atoms): 50 to 1,178 s each on 16 vCPUs (AMD EPYC, Intel Xeon).", "a search for a fragment's poses with the learned potential PET-MAD (123 atoms): 615 s on 16 vCPUs (Intel Xeon).", "a search for a fragment's poses among spectators with the learned potential PET-MAD (134 atoms): 314 s on 16 vCPUs (AMD EPYC).", "r²SCAN+rVV10 single point on a slab in our DFT code, with a search for lower electronic states, 2 runs (123 to 134 atoms): 228 to 711 s each on 16 vCPUs (AMD EPYC, Intel Xeon).", "optB88-vdW single point on a slab in our DFT code, with a search for lower electronic states, 2 runs (123 to 134 atoms): 120 to 135 s each on 16 vCPUs (Intel Xeon).", "RPBE single point on a slab in our DFT code, with a search for lower electronic states, 2 runs (123 to 134 atoms): 107 s each on 16 vCPUs (AMD EPYC, Intel Xeon).", "rev-vdW-DF2 force constants of an adsorbate by finite differences in our DFT code, 2 runs (134 atoms): 1,037 to 1,074 s each on 16 vCPUs (AMD EPYC)."]}